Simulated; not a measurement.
{"formula": "In2CrF4", "space_group": "I4/mmm", "property": "optical response and colour of a metal", "method": {"name": "r²SCAN+U (U = 1 eV on Cr)", "program": "dft", "known_error": "In our tests on 21 metals, its reflectance near 633 nm missed the measured one by 4 percentage points in the median, but by 19 to 28 in copper, TiN and AuAl₂, and in an earlier test by 38 in VN."}, "notes": ["The spectrum is that of independent particles, without local fields or spin–orbit coupling. The free electrons' damping isn't calculated, but taken as 0.1 eV. The transitions between bands are smeared by 0.1 eV, and their lifetimes, which would smooth peaks and dips, are left out.", "A reflectance is a flat surface's at normal incidence, and the colour is that of its mirror reflection in daylight. They and ε are means over polarisations. The film is free-standing and has that mean ε, and the sunlight is AM1.5G. The sphere is far smaller than the wavelength, and a value for a range is a mean over photon energy.", "These are the figures of the magnetic order that is given, and can change much with that order. The plasma energy and colour can be far off if the moments are false.", "The lowest plasmon is taken as the first energy at which ε₁ rises through zero with an ε₂ under 2, or under 5 if that zero is sharp. The strongest peak of energy loss can lie far higher.", "The remaining notes are on the crystal's structure and ground state.", "r²SCAN+U can choose the wrong magnetic order, or give one to a crystal that really has none."], "caution": "The crystal's structure or ground state is in some doubt; see the notes after the results.", "values": {"unscreened_plasma_energy_of_free_electrons_eV": 2.17, "least_unscreened_plasma_energy_over_polarisations_eV": 1.91, "polarisation_of_plasmon_and_onset": "across c", "lowest_plasmon_eV": 1.09, "interband_onset_eV": 0.52, "width_of_clear_window_above_plasmon_eV": 0.0, "reflectance_percent": {"450 nm": 12, "550 nm": 9, "633 nm": 8, "650 nm": 8}, "permittivity_at_633_nm": {"ε1": 2.9, "ε2": 0.86}, "interband_ε2": {"0.5 eV": 0.93, "0.75 eV": 1.2, "1 eV": 1.6, "1.25 eV": 1.0, "1.5 eV": 1.0, "2 eV": 0.77, "3 eV": 0.37, "5 eV": 3.0}, "colour_CIELAB": {"L*": 37, "a*": 0, "b*": -8, "C*": 8}, "sunlight_absorbed_by_an_opaque_piece_percent": 84, "daylight_through_a_10_nm_film_percent": 92, "width_of_hyperbolic_range_eV": 0.0, "absorption_of_a_small_sphere_in_water_um2_per_um3": {"400 to 700 nm": 2.9, "700 to 1350 nm": 8.0}, "mean_interband_ε2_from_800_to_2500_nm": 1.2}, "structure": {"cell": {"a": 4.195, "c": 13.849}, "sites": [["In", "4e", 0, 0, 0.3512], ["Cr", "2a", 0, 0, 0], ["F", "4c", 0, 0.5, 0], ["F", "4e", 0, 0, 0.1411]], "relaxed_in": "r²SCAN+U (U = 1 eV on Cr)", "starting_structure": "a calculated one from the Alexandria database"}, "ground_state": {"method": "r²SCAN+U", "program": "dft", "energy_above_hull_meV_per_atom": 179, "magnetic_order": "ferromagnetic", "kind_of_order_is_decided_in_this_method": false}, "notes_on_the_results": {"notes": ["The free electrons' plasma energy is 2.17 eV (2.3 across c and 1.9 along c). The plasmon is given for light polarised across c, where the crystal conducts best. With the transitions between bands, the lowest plasmon lies at 1.09 eV, where that polarisation's ε₁ rises through zero and ε₂, with the free electrons' part, is 1.9. By axis, the lowest plasmons are: 1.09 eV across c and 0.87 eV along c.", "Up to 8 eV, the mean ε₂ of the transitions between bands has local peaks of 1.6 at 1.0 eV, 8.7 at 4.2 eV and 4.1 at 6.9 eV. For light polarised across c, the ε₂ of the transitions between bands first reaches 1 at 0.52 eV. It is over 1 at the plasmon, so no clear window, in which it would stay under 1, opens there.", "Between 0.5 and 5 eV, a small sphere of it in water absorbs with its most prominent peak at 0.77 eV, where its cross-section for each volume is 28 μm² per μm³ and ε is −3.5 + 2.5i for the polarisation that absorbs most. By 5 eV that cross-section has risen further, to 78. The sphere's plasmon needs ε₁ near −3.5 and a small ε₂.", "From 4.34 eV to 4.69 eV, ε₁ is negative for one polarisation and positive for another, and that is the widest of several such stretches. But to count as hyperbolic it has to be larger in size than ε₂ in both, and no such range is 0.05 eV wide. Within that stretch it comes nearest at 4.54 eV, where ε is 1.5 + 5.5i across c and −1.2 + 4.1i along c.", "The remaining notes are on the crystal's structure and ground state.", "The magnetic order is undecided, since the lowest states are too close to rank with confidence.", "The crystal comes out as a metal with its U, which suits insulators: a U favours moments, and an order of charges or orbitals that would open a gap can be missed."]}, "run_times": {"this_property": ["r²SCAN+U single point with independent-particle optics (7 atoms, 784 k-points, 392-point k-mesh for the optics, 79 bands, k·p interpolation between the k-points, spin-polarised): 2.0 min on 4 vCPUs (Intel Xeon)."]}}